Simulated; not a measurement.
{"formula": "V2PdPt", "space_group": "P4/mmm", "property": "altermagnetism and spin splitting", "method": {"name": "r²SCAN", "program": "The DFT code and BoltzTraP2 26.3.1", "known_error": "Its classing of a given order agreed with a second analysis for all 137 antiferromagnets in our tests, and r²SCAN overstated the largest splitting by 40% in the one metal that we set against photoemission (Yang et al., arXiv:2405.12575)."}, "notes": ["In the calculated order, spins are opposed in all of the V–V pairs at 2.71 Å and in none at 3.83 Å. The real crystal's pattern can be another.", "The remaining notes are on the crystal's structure and ground state.", "r²SCAN can give a metal moments that are too large, or that the real one lacks, and can choose the wrong order."], "structure": {"cell": {"a": 3.834, "c": 3.865}, "sites": [["V", "2e", 0, 0.5, 0.5], ["Pd", "1a", 0, 0, 0], ["Pt", "1c", 0.5, 0.5, 0]], "relaxed_in": "r²SCAN", "starting_structure": "a calculated one from the Alexandria database"}, "values": {"is_altermagnet": true, "largest_spin_moment_within_a_sphere_μB": 1.23, "wave_type": "d", "mean_splitting_in_the_top_1_eV_of_filled_states_eV": 0.075, "mean_splitting_in_the_bottom_1_eV_of_empty_states_eV": 0.081, "largest_splitting_in_those_filled_states_eV": 0.389, "largest_spin_polarisation_of_a_current_percent": 9, "is_clearly_below_other_sorts_of_order": null, "best_other_order_less_best_altermagnet_meV_per_magnetic_atom": 11}, "ground_state": {"method": "r²SCAN", "program": "dft", "energy_above_hull_meV_per_atom": 59, "magnetic_order": "antiferromagnetic"}, "notes_on_the_results": {"notes": ["It is an altermagnet, of d-wave type. No translation or inversion takes one spin's atoms to the other's, but a fourfold rotation does. So the two spins' bands are split, with a sign that changes across two surfaces through Γ. Of the orders that were searched, the best that isn't an altermagnet lies 11 meV per V higher. An order that alternates from cell to cell is no altermagnet. For each of the 5 distinct ways to double the cell, the one that is most like this order was also run, with no atom moved from this order's own relaxed structure. The lowest of those, which alternates across the (111) planes, lies 14 meV per V higher. The energy that is given for the best other order counts the lowest of the doubled cells too.", "The splittings leave out spin–orbit coupling, and are between each band and the same band of the other spin at its k-point. A mean splitting is over a mesh of 1,009 k-points that is skewed to keep off the planes where symmetry allows no splitting. The largest splitting found in the top 1 eV of the filled states is 0.39 eV, between −0.15 and +0.24 eV from the Fermi level, at R. Bands are paired in order of energy, which understates a splitting where they cross. By BoltzTraP2, at 300 K and with one relaxation time for both spins, a current is polarised by up to 9%, one way along [0 1 0] and the other way along [1 0 0]."]}, "run_times": {"this_property": ["r²SCAN single point with band energies (4 atoms, 4,050 k-points, bands at 504 k-points, spin-polarised): 19 s on 16 vCPUs (AMD EPYC).", "BoltzTraP2, band interpolation and Boltzmann transport for one spin (4 atoms, 6 bands, 559 irreducible k-points): 6 s on 16 vCPUs (AMD EPYC).", "r²SCAN single point, 8 runs (spin-polarised): from 22 s (4 atoms, 864 k-points) to 2.6 min (8 atoms, 432 k-points) on 4 vCPUs (Intel Xeon), summing to 8.6 min.", "Together these used 41 vCPU-minutes."]}}